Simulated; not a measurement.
{"formula": "La10Se19", "space_group": "P4_2/n", "property": "point defect", "of": {"defect": "I on Se's site", "site": ["Se", "2a", 0.25, 0.25, 0.25]}, "method": {"name": "HSE06 supercell at one k-point, with the atoms held where r²SCAN+rVV10 left them after a search in PBEsol, and corrected for its size", "program": "VASP 6.6.1, with our DFT code for the band gap and the permittivities, and pydefect 0.10.1 for the correction"}, "notes": ["Charges from +1 to −1 were calculated, in a supercell of 58 atoms whose images lie 9.5 Å apart. There, at one mean-value k-point, away from Γ, VASP relaxed twelve defect structures with PBEsol, and then, with r²SCAN+rVV10, the best at each charge that the defect held. A relaxation stops, often at its first step in the second functional, once it is predicted to gain under 4 meV more in the first or 8 meV in the second, and that gain is counted. One that runs out of steps may have up to 50 meV left. The size correction (after Kumagai and Oba) uses a static permittivity of 16 to 29 by axis. Of three sites it is on the one that is lowest at a charge of +1, by 0.17 and 0.36 eV in PBEsol. Its other charges were started only there, and on another site its levels may differ. Of the six sites that Se has, only three were calculated.", "Only the nearest neighbours are listed, so longer bonds may be left out.", "A shallow level's depth isn't the hybrid's own, since the model takes its mass and permittivity from the study in r²SCAN."], "caution": "The crystal's structure or ground state is in some doubt; see the notes after the results.", "structure": {"origin_choice": 2, "cell": {"a": 9.462, "c": 17.107}, "sites": [["La", "4e", 0.75, 0.25, 0.1153], ["La", "8g", 0.043, 0.1528, 0.3795], ["La", "8g", 0.0543, 0.1482, 0.8964], ["Se", "2a", 0.25, 0.25, 0.25], ["Se", "4e", 0.75, 0.25, 0.4341], ["Se", "8g", 0.028, 0.6786, 0.2504], ["Se", "8g", 0.0486, 0.1522, 0.0736], ["Se", "8g", 0.0525, 0.1488, 0.5631], ["Se", "8g", 0.0708, 0.6145, 0.7492]], "relaxed_in": "r²SCAN+rVV10", "starting_structure": "a calculated one from the Materials Project"}, "values": {"host_band_gap_eV": 1.05, "stable_charges": [1, 0], "transition_levels": [{"charges": "+1/0", "above_valence_band_eV": 1.04, "below_conduction_band_eV": 0.01, "kind": "shallow donor"}]}, "ground_state": {"method": "r²SCAN+rVV10", "program": "our DFT code", "energy_above_hull_meV_per_atom": 0, "magnetic_order": "none"}, "notes_on_the_results": {"notes": ["VASP then ran HSE06 on two of the defect's structures and on the perfect cell, with the atoms held. Those are the states that were stable in r²SCAN or might become so, and the hybrid hasn't tested any other charge. The valence-band top is the perfect cell's highest level, moved by r²SCAN's step from its k-point to the true top, and the gap of 1.0 eV is HSE06's by our DFT code.", "As the Fermi level rises through the gap, the defect's charge goes from +1 to 0. (+1/0) is shallow: no deeper state of its electron was found, and a hydrogen-like model with a calculated band mass of 0.43 free-electron masses binds it by roughly 0.01 eV. No negative state was found to be stable in the gap.", "Counting from the valence-band top, the study from r²SCAN+rVV10's energies, in the same gap, has (+1/0) shallow, about 0.01 eV from the conduction-band bottom by a hydrogen-like model.", "At a charge of +1, it has 4 La at 3.25 Å and 8 Se at 3.36 to 3.68 Å, where Se had 4 La at 3.10 Å and 8 Se at 3.29 to 3.69 Å.", "Much of the conduction-band bottom lies on La, whose 4f levels r²SCAN+rVV10 misplaces, so the defect's levels are less sure than usual. At a charge of −1 the extra electrons spread widely from each of the search's usual starting structures that settled in PBEsol, whose conduction band lies too low. So four distorted starting structures were relaxed again at a k-point where that band lies 0.37 eV higher. The lowest structure that kept those electrons localised wasn't the best at that charge back at the usual k-point. A DX centre isn't ruled out.", "The remaining notes are on the crystal's structure and ground state.", "At its size, the gap in r²SCAN+rVV10 is typically 20 to 40% too narrow, by our tests, and can be under half the real one."], "on_the_method": {"known_error": "Twenty donors' levels were 0.13 eV from measured ones on average, but the eight deeper than 0.1 eV were 0.3 off and the worst 1.2."}}, "run_times": {"this_property": ["Our DFT code, r²SCAN single point, 2 runs (58 atoms): 16 s (8 k-points) and 30 s (36 k-points) on 16 vCPUs (AMD EPYC).", "Our DFT code, r²SCAN single point with band energies, 6 runs (58 atoms, 18 k-points): from 30 s (bands at 4 k-points) to 71 s (bands at 25 k-points) on 16 vCPUs, summing to 5.2 min.", "Our DFT code, HSE06 single point with band energies (58 atoms, 4 k-points, bands at 2 k-points): 34 min on 32 vCPUs (AMD EPYC).", "Our DFT code, r²SCAN DFPT Γ-point phonons, permittivity and Born charges with their ground state (58 atoms, 18 k-points, further k-points of its own for the field's response): 15 min on 16 vCPUs (AMD EPYC).", "pydefect, finite-size charge corrections, 14 runs: 2 to 4 s each on 4 vCPUs (AMD EPYC), summing to 40 s.", "Its runs, timed or not, include those on the perfect crystal, and the semilocal search for the defect's structures."]}}